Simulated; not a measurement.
{"series": "Guests making the same hops into vacancies of amorphous Ti₃₅Al₁₅N₅₀, in which only the guest changes", "guest": "Ga", "host": "amorphous Ti₃₅Al₁₅N₅₀", "what": "One Ga atom on a site of Ti, hopping into a vacancy of that site's element beside it. A real glass needn't diffuse by vacancies, which can close up, above all when it's warm.", "method": "Plane-wave PAW DFT in our DFT code, in neutral cells at the host's own lattice, with a Gaussian smearing of 0.1 eV and no vibrational terms. r²SCAN relaxed the atoms to about 0.025 eV/Å, and ran climbing-image elastic bands to 0.06, at the one k-point (¼, ¼, ¼) and without the program's default test that a top has only one unstable direction. Its energies are single points with a search for lower electronic states, on a shifted 2×2×2 mesh, with a smooth cutoff centred on 510 eV, and are extrapolated to no smearing. PBEsol and RPBE have the same structures, scaled to the host's volume in that functional, with no relaxation or search of their own, so a very low barrier can come out negative. They start from r²SCAN's state, or for a foreign guest from V to Ni afresh, with a moment on it.", "search": "The learned potential PET-MAD-S 1.6 tried 24 random vacancies, each with up to three of its nearest like atoms. 23 stayed open at both ends of a hop with a barrier, and each took its easiest such hop. r²SCAN ran 12 of them for the host's own atom, and these are among those that it confirmed. So they aren't a fair sample of all its sites, and probably favour that atom over a guest. A guest starts from that atom's band. The potential also relaxed three bowed paths for it, and r²SCAN ran the lowest that went another way, if that was about as low. Other neighbours' hops, and the vacancy's way back round the guest, weren't tried.", "definitions": "The substitution energy is that of exchanging a host atom for the guest, with both elements as reservoirs. It and the binding count from any lower state to which the host relaxed once its atom was put back (host_settled_by_eV). A vacancy's formation energy is against its own element too. The binding is positive where the guest makes the vacancy cheaper to form. The barrier is the path's top over its start. The activation over the host's own atom is the guest's barrier, less that atom's on the same hop and less the binding. An element's reference is its crystal, relaxed in each functional: orthorhombic (α) Ga; hexagonal close-packed Ti. A rate is (kT/h) exp(−barrier/kT), with that prefactor assumed, for a guest that is already at the start. It ignores the hop back, and so is no rate of diffusion. Neighbours lie within 0.45 Å of the sum of the two covalent radii. Charges and volumes are Bader's, and are null where the program warned of unstable basins at or beside the guest, and for Be, whose charges proved erratic. Moments are Hirshfeld's, and in a host that is otherwise no magnet a small one on the cell alone may be an artefact. atoms_near lists those within 3.6 Å of the guest, by their x, y and z from it in Å. band is at the one k-point, and gives each image's distance of the guest from its start in Å, and its energy in eV. Of the other bands, an unfinished one was usually stopped as too high, so its top is no saddle, and one to no well ends under 0.05 eV below its top. band's_warnings are the program's own codes. estimated_change_at_a_relaxed_volume_eV comes from the pressures and the bulk modulus, and isn't included in any value.", "lab_check": "This sort of host hasn't been checked. In metallic glasses, changes between guests in the main method's mean activation over the host's own atom missed those in measured activation energies of diffusion by 105% of their size.", "known_errors": "Sites differ, and one guest's barriers in one host scatter by a median 60% of their mean. A missed path leaves a barrier too high. Twice as many bowed paths from another seed moved 48 barriers by a mean of 0.000 eV (0.0% of their mean size). Going from the one k-point to the mesh moved 1309 barriers of voids and vacancies by a mean of 0.05 eV (5% of their mean size), and a 3×3×3 mesh then moved 16 voids' barriers by a mean of 0.02 eV (1% of their mean size). VASP's r²SCAN, on the same structures, differed from 23 barriers by a mean of 0.005 eV (0.5% of their mean size). The test of a top's order left 13 voids' barriers unchanged, 12 of them in metallic glasses. Three more, in trial cells of nitrides, gave no comparison, as the repeat found a lower start. No larger cell was tried.", "the_host": {"cells": "3 periodic cells with no surface, chosen from four or five for a low energy and no strong Bragg peak, though so small a cell can be partly ordered or demixed. Learned potentials quenched them from the melt (NEP89, under 1 GPa, at about 400 K/ps; PET-MAD-S 1.6 at about 200 K/ps), with springs to keep hot anions from pairing. The learned PET-MAD-S 1.6 annealed each briefly and kept whichever of 430 or more local disturbances, swaps of unlike atoms among them, lowered it, and r²SCAN relaxed it to about zero stress. Such a glass can still settle further, and a deposited film can be more porous, less pure or crystalline.", "atoms_in_a_cell": {"Al": 18, "N": 60, "Ti": 42}, "in_r²SCAN_without_spin": {"density_g_cm3": 4.16, "one_cell's_rough_bulk_modulus_GPa": 170, "states_at_the_Fermi_level_per_eV_and_atom": 0.29, "mean_Bader_charges_e": {"Al": 2.34, "N": -1.94, "Ti": 1.77}}}, "over_the_hops": {"on_Ti_sites": {"substitution_energy_eV": {"count": 4, "mean": {"r²SCAN": 2.86, "PBEsol": 2.9, "RPBE": 2.74}, "r²SCAN's_range": [2.55, 3.01], "r²SCAN's_standard_error": 0.11, "methods'_agreement_beyond_0.05_eV": {"on_each_member's_sign": {"agree": 4, "disagree": 0}, "on_each_pair's_order": {"agree": 4, "disagree": 1, "too_close_to_tell": 1}}}, "activation_over_the_host's_own_atom_eV": {"count": 1, "mean": {"r²SCAN": -0.5, "PBEsol": -0.48, "RPBE": -0.43}, "methods'_agreement_beyond_0.05_eV": {"on_each_member's_sign": {"agree": 1, "disagree": 0}}}}}, "hops": [{"hop": 1, "cell": 1, "between_sites_of": "Ti", "no_barrier": "The guest hardly rests at its start, as its path rises by under 0.05 eV, on the band or in the single points.", "no_binding": "The pair falls from its start with hardly any barrier, so that is no resting place.", "substitution_energy_eV": {"r²SCAN": 2.55, "PBEsol": 2.67, "RPBE": 2.44}, "barrier_of_the_host's_own_atom_eV": {"r²SCAN": 0.31, "PBEsol": 0.4, "RPBE": 0.37}, "vacancy's_formation_energy_with_no_guest_eV": {"r²SCAN": 3.22, "RPBE": 2.9}, "in_r²SCAN": {"with_no_vacancy": {"distance_from_the_site_Å": 0.8, "neighbours": {"Al": {"count": 1, "shortest_Å": 2.76, "mean_Å": 2.76}, "N": {"count": 3, "shortest_Å": 1.99, "mean_Å": 2.11}, "Ti": {"count": 4, "shortest_Å": 2.68, "mean_Å": 2.8}}, "charge_e": 0.73, "volume_Å³": 14.2, "moment_μB": 0.0}, "at_the_start": {"neighbours": {"N": {"count": 2, "shortest_Å": 2.01, "mean_Å": 2.08}, "Ti": {"count": 3, "shortest_Å": 2.77, "mean_Å": 2.88}}, "charge_e": 0.75, "volume_Å³": 15.9, "moment_μB": 0.0, "atoms_near": "N -0.11 1.14 1.65; N -0.84 -1.87 -0.69; N 2.14 -0.75 1.12; Ti 0.67 1.93 -1.87; Ti 1.80 1.07 2.00; N 0.59 0.12 -2.85; Al -0.44 -1.37 -2.54; Ti 2.92 0.42 -0.29; N -0.58 -1.70 2.39; N -1.31 2.27 -1.69; N -3.24 0.26 -0.21; Ti -0.58 0.05 3.29; Ti -1.28 -2.93 1.02; Al -2.59 0.81 -2.00; Ti 1.34 -1.83 2.60"}}}, {"hop": 2, "cell": 1, "between_sites_of": "Ti", "no_binding": "Beside the vacancy the guest led to an arrangement that is lower for the host's own atom too, and that gain would count as binding.", "doubts": ["Some of these results are doubtful; see the notes after them."], "substitution_energy_eV": {"r²SCAN": 2.91, "PBEsol": 2.89, "RPBE": 2.8}, "barrier_of_the_host's_own_atom_eV": {"r²SCAN": 0.92, "PBEsol": 0.98, "RPBE": 0.81}, "host_settled_by_eV": {"r²SCAN": 0.12}, "in_r²SCAN": {"with_no_vacancy": {"distance_from_the_site_Å": 0.3, "neighbours": {"Al": {"count": 1, "shortest_Å": 2.52, "mean_Å": 2.52}, "N": {"count": 3, "shortest_Å": 2.01, "mean_Å": 2.05}, "Ti": {"count": 3, "shortest_Å": 2.89, "mean_Å": 3.04}}, "charge_e": 0.72, "volume_Å³": 15.5, "moment_μB": 0.0, "cell's_moment_μB": 1.0}, "at_the_start": {"neighbours": {"Al": {"count": 1, "shortest_Å": 2.55, "mean_Å": 2.55}, "N": {"count": 3, "shortest_Å": 1.98, "mean_Å": 2.05}, "Ti": {"count": 3, "shortest_Å": 2.9, "mean_Å": 3.03}}, "charge_e": 0.66, "volume_Å³": 16.9, "moment_μB": 0.0, "cell's_moment_μB": 0.8, "atoms_near": "N 1.46 0.12 1.34; N -1.10 1.57 0.64; N 0.01 0.82 -1.98; Al -1.03 -2.26 -0.58; Ti -0.49 2.59 -1.21; Ti -1.04 0.82 2.65; Al 3.01 -0.72 0.66; Ti -0.29 -0.71 -3.14; Al -2.89 1.60 0.06; N -0.53 -0.91 3.26; N 1.91 2.91 0.83"}, "at_the_top": {"neighbours": {"Al": {"count": 2, "shortest_Å": 2.65, "mean_Å": 2.71}, "N": {"count": 2, "shortest_Å": 2.01, "mean_Å": 2.18}, "Ti": {"count": 4, "shortest_Å": 2.92, "mean_Å": 2.98}}, "charge_e": 0.23, "volume_Å³": 19.1, "moment_μB": 0.0, "cell's_moment_μB": 0.2, "atoms_near": "N -0.69 0.99 -1.61; N 0.84 0.25 2.18; N -1.61 1.70 1.18; Al -1.68 -2.05 0.19; Al 2.39 -0.61 1.27; Ti -1.03 2.67 -0.60; Ti -0.89 -0.76 -2.72; Ti 1.01 -2.65 -0.99; Ti -0.98 0.72 2.77; N 2.33 -2.21 0.32; N 1.01 -1.52 -2.72; Al 2.39 2.25 0.05; N 1.98 1.96 -1.88; Ti 0.36 2.08 -2.90"}, "moving_most_across_the_top": "the guest", "at_the_end": {"neighbours": {"Al": {"count": 2, "shortest_Å": 2.77, "mean_Å": 2.81}, "N": {"count": 3, "shortest_Å": 2.0, "mean_Å": 2.08}, "Ti": {"count": 3, "shortest_Å": 2.78, "mean_Å": 2.83}}, "charge_e": 0.62, "volume_Å³": 16.6, "moment_μB": 0.0, "cell's_moment_μB": 0.5}, "jump_Å": 2.39, "neighbours_left_behind": 5, "other_atoms_that_moved_over_1_Å": ["Ti 1.1"], "band": [[0.0, 0.0], [0.1, 0.05], [0.2, 0.3], [0.5, 0.61], [0.8, 0.78], [1.1, 0.75], [1.4, 0.72], [1.8, 0.72], [2.1, 0.66], [2.4, 0.6]], "moved_with_spin": false, "rise_in_the_cell's_pressure_from_start_to_top_GPa": 0.19, "estimated_change_at_a_relaxed_volume_eV": {"barrier": 0.0}}, "notes_on_the_results": {"doubts": ["At the start, a host atom lies over 1 Å from its place in the hop of the host's own atom.", "At the end, a host atom lies over 1 Å from its place in the hop of the host's own atom."]}}, {"hop": 3, "cell": 2, "between_sites_of": "Ti", "substitution_energy_eV": {"r²SCAN": 2.96, "PBEsol": 3.05, "RPBE": 2.8}, "activation_over_the_host's_own_atom_eV": {"r²SCAN": -0.5, "PBEsol": -0.48, "RPBE": -0.43}, "barrier_of_the_host's_own_atom_eV": {"r²SCAN": 0.62, "PBEsol": 0.72, "RPBE": 0.52}, "vacancy's_formation_energy_with_no_guest_eV": {"r²SCAN": 2.84, "PBEsol": 3.07, "RPBE": 2.36}, "in_r²SCAN": {"with_no_vacancy": {"distance_from_the_site_Å": 0.5, "neighbours": {"N": {"count": 3, "shortest_Å": 1.96, "mean_Å": 2.03}, "Ti": {"count": 6, "shortest_Å": 2.44, "mean_Å": 2.76}}, "charge_e": 0.94, "volume_Å³": 11.6, "moment_μB": 0.0, "cell's_moment_μB": 0.2}, "at_the_start": {"neighbours": {"N": {"count": 3, "shortest_Å": 1.88, "mean_Å": 2.0}, "Ti": {"count": 5, "shortest_Å": 2.53, "mean_Å": 2.74}}, "charge_e": 1.01, "volume_Å³": 11.9, "moment_μB": 0.0, "cell's_moment_μB": 0.9, "atoms_near": "N 0.51 1.51 -1.00; N 0.24 -1.89 -0.35; N -1.84 -0.37 -1.11; Ti -0.97 0.55 2.27; N -1.65 1.81 0.76; Ti -1.83 -1.79 0.48; N 0.95 1.45 2.06; Ti -0.94 1.02 -2.37; Ti -0.58 -1.92 -2.05; Al 2.50 1.02 1.04; Ti -0.03 2.89 0.54; N -2.43 -0.51 1.71; N 0.07 -0.48 -3.29; N -0.16 -1.31 3.11; Ti -3.38 0.75 0.43; N 2.74 -0.56 2.26"}, "at_the_top": {"neighbours": {"Al": {"count": 1, "shortest_Å": 2.8, "mean_Å": 2.8}, "N": {"count": 2, "shortest_Å": 1.88, "mean_Å": 1.89}, "Ti": {"count": 5, "shortest_Å": 2.59, "mean_Å": 2.85}}, "charge_e": 1.0, "volume_Å³": 12.8, "moment_μB": 0.0, "atoms_near": "N 0.07 1.57 -1.03; N -0.18 -1.87 -0.36; Ti -1.18 0.54 2.24; N -2.31 -0.35 -1.13; N 0.77 1.43 2.16; N -1.93 1.78 0.83; Al 2.35 0.88 1.24; N 2.75 0.27 -0.50; Ti -2.16 -1.79 0.43; Ti -1.34 1.04 -2.31; Ti -0.99 -1.88 -2.06; Ti -0.35 2.92 0.54; N -2.66 -0.55 1.72; N -0.29 -0.44 -3.24; N -0.42 -1.29 3.19"}, "moving_most_across_the_top": "N, 2.8 Å from the guest", "at_the_end": {"neighbours": {"N": {"count": 4, "shortest_Å": 1.87, "mean_Å": 1.93}, "Ti": {"count": 3, "shortest_Å": 2.86, "mean_Å": 2.97}}, "charge_e": 1.69, "volume_Å³": 9.6, "moment_μB": 0.0, "cell's_moment_μB": 0.1}, "jump_Å": 2.62, "neighbours_left_behind": 6, "other_atoms_that_moved_over_1_Å": ["N 1.0"], "band": [[0.0, 0.0], [0.0, 0.03], [0.1, 0.11], [0.3, 0.3], [0.6, 0.04], [1.0, -0.47], [1.3, -0.91], [1.6, -1.14], [2.0, -1.02], [2.4, -1.45], [2.6, -1.62]], "moved_with_spin": false, "rise_in_the_cell's_pressure_from_start_to_top_GPa": -0.01, "estimated_change_at_a_relaxed_volume_eV": {"barrier": 0.0}}}, {"hop": 4, "cell": 3, "between_sites_of": "Ti", "no_barrier": "From both sites the guest relaxed to within 1 Å of one place, so it makes no hop between them.", "no_binding": "The guest's places with and without the vacancy are 1.3 Å apart, so the difference between two sites might count as binding.", "substitution_energy_eV": {"r²SCAN": 3.01, "PBEsol": 3.0, "RPBE": 2.93}, "barrier_of_the_host's_own_atom_eV": {"r²SCAN": 0.59, "PBEsol": 0.45, "RPBE": 0.56}, "vacancy's_formation_energy_with_no_guest_eV": {"r²SCAN": 2.75, "PBEsol": 3.31, "RPBE": 2.3}, "in_r²SCAN": {"with_no_vacancy": {"distance_from_the_site_Å": 0.0, "neighbours": {"Al": {"count": 2, "shortest_Å": 2.67, "mean_Å": 2.71}, "N": {"count": 5, "shortest_Å": 1.93, "mean_Å": 2.06}, "Ti": {"count": 2, "shortest_Å": 2.84, "mean_Å": 2.89}}, "charge_e": 1.69, "volume_Å³": 8.4, "moment_μB": 0.0, "cell's_moment_μB": 1.3}, "at_the_start": {"neighbours": {"Al": {"count": 1, "shortest_Å": 2.72, "mean_Å": 2.72}, "N": {"count": 4, "shortest_Å": 1.89, "mean_Å": 1.96}, "Ti": {"count": 2, "shortest_Å": 2.95, "mean_Å": 3.06}}, "charge_e": 1.68, "volume_Å³": 10.0, "moment_μB": 0.0, "cell's_moment_μB": 0.1, "atoms_near": "N -0.86 -1.43 -0.89; N 0.44 -0.06 1.92; N 1.82 0.76 -0.16; N -0.67 1.70 -0.78; Al 1.64 1.40 1.66; Ti 1.30 2.52 -0.81; Al -2.65 -1.09 -1.18; Ti -0.26 -1.08 -2.96; Al -0.96 -0.64 3.06; Al -1.79 2.72 0.32; N -1.84 1.82 2.00; N -3.36 0.04 0.14; N 1.56 -2.19 -2.02; Ti 1.63 -1.49 2.64; Ti 0.14 -3.17 -1.48; N 0.09 -3.49 0.46; N 1.28 3.14 1.09"}}}], "run_times": ["r²SCAN relaxations and elastic bands in our DFT code, for a hop into a vacancy, 4 runs (119 atoms): 36 to 44 s each on one H200.", "searches for lower electronic states, and single points in r²SCAN, PBEsol and RPBE, in our DFT code, 6 runs (119 to 120 atoms): 34 to 154 s each on one H200.", "a search for paths on the learned potential PET-MAD-S 1.6, 4 runs (119 atoms): 52 to 633 s each on 4 vCPUs (Intel Xeon).", "r²SCAN relaxations and elastic bands in our DFT code, for a hop into a vacancy, 4 runs (119 atoms): 13 to 42 s each on one H100.", "searches for lower electronic states, and single points in r²SCAN, PBEsol and RPBE, in our DFT code, 10 runs (119 to 120 atoms): 42 to 154 s each on one H100.", "r²SCAN relaxations in our DFT code, of a guest on the host's site, 4 runs (120 atoms): 96 to 174 s each on 8 vCPUs (AMD EPYC 9755).", "r²SCAN relaxation of an element's crystal in our DFT code, 2 runs (2 to 4 atoms): 12 to 23 s each on 8 vCPUs (AMD EPYC).", "PBEsol relaxation of an element's crystal in our DFT code, 2 runs (2 to 4 atoms): 8 to 18 s each on 8 vCPUs (AMD EPYC).", "RPBE relaxation of an element's crystal in our DFT code, 2 runs (2 to 4 atoms): 8 to 18 s each on 8 vCPUs (AMD EPYC)."]}